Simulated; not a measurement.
{"material": "amorphous B₆₇Al₁₈Si₁₅ oxide", "family": "silicate glasses and oxynitrides", "design": {"base": "B", "second": "Si", "second_percent": 15, "third": "Al", "third_percent": 18, "fourth": null, "fourth_percent": 0, "nitrogen": 0}, "nominal_atomic_percent": {"Al": 6.99, "B": 26.02, "O": 61.17, "Si": 5.83}, "method": "One cell of this glass, which learned potentials quenched from the melt and DFT then relaxed. One cell's values scatter about the glass's. Springs kept the hot anions from pairing. So fast a quench leaves more disorder than a real glass has, and the composition may really crystallise or unmix. VASP then calculated the cells in r²SCAN+rVV10 at one k-point, without spin. A cell counts as relaxed if no force is over 0.15 eV/Å. A learned potential proposes how the ions follow a strain or a field, and directions in which it slides are pinned. That can leave one cell's modulus a fifth too high. The moduli are Voigt's averages, an upper bound. Neighbours are counted within 1.32 times the cation's usual distance to its three nearest anions, and their means are over the cations. The mean bond length averages each kind of bond's median. The formation energy is from the elements' crystals and molecules, whose runs had their own cutoff and k-meshes, with no correction. The electrons' responses are plain r²SCAN's. The spectrum is of independent electrons on a finer mesh, with the empty bands raised by HSE06's shift. Tauc's line is fitted where α is 30,000 to 200,000 per cm, and no gap is given where it ends well below the cells' lowest transitions. The index is at 633 nm, from ε∞ in a finite field, with that spectrum's dispersion.", "check_against_measurements": {"summary": "Against measurements on dense films and bulk glasses of oxides and oxynitrides, this method's mean error, and its root-mean-square error in a change, were: density 1% low and 5% (45 cases); Young's modulus 18% low and 21% (29 cases); index 1% high and 3% (34 cases); dielectric constant κ 3% low and 37% (76 cases); Tauc gap 13% low and 23% (31 cases, and 1 with no value). Over amorphous materials of all sorts, they were 1% high and 2% for 50 bond lengths, and 1% high and 13% for 53 coordination numbers. No formation energy or thermal conductivity was compared.", "properties": {"density": {"bar": "met", "least_change_taken_as_resolved": "12%"}, "Young's modulus": {"bar": "missed, with an error in a change of 21% (23% among films), against a bar of 11% and 64% for predicting no change", "least_change_taken_as_resolved": "26%"}, "refractive index": {"bar": "missed, with an error in a change of 4.1% among films, against a bar of 3.5% and 19% for predicting no change", "least_change_taken_as_resolved": "7%"}, "dielectric constant κ": {"bar": "missed, with an error in a change of 37% (45% among films), against a bar of 15% and 90% for predicting no change", "least_change_taken_as_resolved": "57%"}, "Tauc gap": {"bar": "missed, with an error in a change of 23%, against a bar of 9% and 39% for predicting no change", "least_change_taken_as_resolved": "26%"}, "mean bond length": {"bar": "missed, with an error in a change of 2.7% among films, against a bar of 2% and 22% for predicting no change", "least_change_taken_as_resolved": "4%"}, "mean coordination number": {"bar": "missed, with an error in a change of 13% (15% among films), against a bar of 10% and 69% for predicting no change", "least_change_taken_as_resolved": "17%"}}}, "atoms_in_the_cell": {"Al": 7, "B": 25, "O": 60, "Si": 6}, "density_g_per_cm3": 2.219, "youngs_modulus_gpa": 50.732, "mean_coordination": 3.421, "mean_bond_length_angstrom": 1.51, "formation_energy_ev_per_atom": -2.698, "bulk_modulus_gpa": 31.671, "shear_modulus_gpa": 20.572, "failures": [], "structure_from_the_learned_potential": {"cubic_cell_side_angstrom": 10.631, "positions_angstrom": {"Al": [[9.255, 4.036, 0.241], [3.341, 6.704, 7.519], [2.903, 9.645, 0.841], [4.663, 0.788, 8.636], [0.972, 6.0, 4.849], [6.083, 0.58, 6.177], [5.329, 3.038, 4.567]], "B": [[4.229, 9.293, 6.61], [1.717, 0.617, 6.287], [6.612, 2.78, 8.043], [4.82, 4.987, 5.806], [8.946, 3.534, 8.044], [10.465, 1.847, 7.349], [0.391, 1.821, 10.534], [2.297, 2.414, 9.234], [6.401, 10.498, 2.752], [0.504, 6.045, 0.513], [5.143, 8.682, 8.813], [5.456, 3.007, 10.184], [3.007, 4.072, 4.374], [0.967, 7.209, 7.397], [7.337, 8.606, 5.535], [2.408, 1.64, 4.191], [9.49, 10.441, 8.55], [4.687, 5.038, 0.917], [7.018, 3.723, 2.168], [8.199, 5.727, 8.704], [0.636, 1.18, 2.344], [7.031, 7.583, 9.873], [8.189, 9.667, 10.402], [5.092, 0.891, 0.931], [2.222, 4.99, 9.539]], "O": [[8.818, 4.507, 9.106], [9.859, 8.738, 2.654], [9.854, 2.478, 10.539], [5.599, 3.922, 6.089], [0.892, 1.677, 6.517], [5.606, 6.069, 1.035], [10.169, 3.167, 7.657], [4.55, 6.082, 6.469], [3.383, 2.69, 4.292], [3.888, 8.191, 0.752], [5.247, 9.895, 9.295], [3.475, 5.502, 1.397], [1.128, 1.658, 9.359], [3.187, 5.546, 8.782], [2.436, 0.652, 5.125], [6.12, 3.513, 9.106], [1.768, 7.918, 8.261], [10.166, 5.241, 1.006], [4.425, 7.325, 3.199], [7.883, 6.509, 9.743], [4.914, 3.755, 0.537], [8.549, 8.041, 5.796], [3.347, 1.912, 8.572], [4.523, 10.584, 6.896], [9.577, 0.857, 7.683], [1.573, 1.741, 3.168], [5.905, 7.594, 9.111], [1.78, 4.509, 4.449], [10.561, 9.693, 8.928], [7.693, 10.196, 3.106], [8.281, 10.112, 9.101], [5.948, 1.469, 4.757], [7.83, 3.045, 7.493], [1.152, 7.273, 3.72], [8.092, 5.948, 7.376], [1.851, 10.188, 7.137], [0.942, 1.254, 1.013], [10.274, 7.243, 7.493], [4.23, 8.379, 7.707], [5.358, 1.624, 10.317], [8.873, 10.32, 0.738], [1.15, 5.73, 9.964], [9.945, 5.764, 5.362], [7.772, 3.793, 1.168], [1.745, 6.529, 6.476], [2.245, 3.642, 9.839], [4.207, 4.761, 4.485], [1.729, 9.394, 2.115], [10.079, 0.726, 2.829], [6.201, 0.787, 1.732], [7.004, 9.773, 6.111], [6.273, 3.661, 3.165], [6.053, 1.579, 7.706], [7.409, 8.587, 0.082], [4.07, 8.793, 5.37], [3.896, 0.419, 1.147], [0.806, 7.237, 1.086], [6.48, 7.886, 4.734], [5.354, 9.778, 3.252], [2.45, 9.891, 9.792]], "Si": [[4.288, 6.961, 1.636], [9.178, 6.699, 6.388], [9.121, 10.128, 2.337], [5.087, 8.446, 4.136], [1.5, 9.533, 8.604], [0.75, 8.148, 2.44]]}}, "structure_relaxed_by_dft": {"cubic_cell_side_angstrom": 10.59, "positions_angstrom": {"Al": [[9.17, 4.119, 0.238], [3.267, 6.699, 7.703], [2.895, 9.682, 0.848], [4.759, 0.811, 8.483], [1.003, 5.989, 4.909], [6.176, 0.544, 6.087], [5.342, 2.987, 4.565]], "B": [[4.2, 9.203, 6.548], [1.71, 0.603, 6.296], [6.339, 3.029, 7.574], [4.805, 4.816, 6.118], [8.805, 3.551, 7.929], [10.327, 1.849, 7.286], [0.45, 1.927, 10.541], [2.42, 2.359, 9.095], [6.366, 10.433, 2.642], [0.483, 5.915, 0.67], [5.044, 8.659, 8.809], [5.45, 3.096, 9.968], [3.079, 4.051, 4.454], [0.911, 7.178, 7.427], [7.374, 8.558, 5.419], [2.425, 1.631, 4.185], [9.349, 10.414, 8.477], [4.817, 5.08, 0.865], [6.974, 3.709, 2.193], [8.065, 5.709, 8.659], [0.648, 1.142, 2.335], [6.893, 7.529, 9.9], [8.097, 9.6, 10.326], [5.081, 0.96, 0.814], [2.345, 4.89, 9.732]], "O": [[8.682, 4.482, 9.045], [9.841, 8.629, 2.501], [9.887, 2.597, 0.035], [5.582, 3.675, 6.327], [0.826, 1.62, 6.505], [5.662, 6.184, 0.989], [10.052, 3.162, 7.598], [4.504, 5.821, 6.864], [3.43, 2.681, 4.252], [3.893, 8.236, 0.739], [5.168, 9.884, 9.254], [3.576, 5.458, 1.37], [1.158, 1.853, 9.351], [3.079, 5.87, 9.181], [2.475, 0.69, 5.159], [5.88, 3.633, 8.805], [1.663, 7.897, 8.317], [9.838, 5.488, 1.022], [4.372, 7.271, 3.166], [7.747, 6.472, 9.703], [5.148, 3.827, 0.491], [8.564, 7.905, 5.587], [3.273, 1.665, 8.318], [4.641, 10.452, 6.776], [9.403, 0.898, 7.644], [1.56, 1.728, 3.191], [5.76, 7.555, 9.135], [1.887, 4.556, 4.464], [10.459, 9.728, 8.855], [7.652, 10.088, 2.988], [8.154, 9.994, 9.006], [6.011, 1.446, 4.668], [7.72, 3.213, 7.261], [1.128, 7.29, 3.807], [7.975, 5.981, 7.329], [1.853, 10.102, 7.107], [0.979, 1.242, 1.012], [10.176, 7.198, 7.472], [4.137, 8.342, 7.689], [5.34, 1.703, 10.147], [8.847, 10.27, 0.648], [1.129, 5.095, 10.339], [9.953, 5.64, 5.403], [7.752, 3.738, 1.217], [1.748, 6.474, 6.562], [2.798, 3.587, 9.576], [4.316, 4.662, 4.76], [1.758, 9.352, 2.139], [10.058, 0.645, 2.796], [6.186, 0.776, 1.619], [7.171, 9.753, 5.987], [6.223, 3.719, 3.198], [6.067, 1.612, 7.529], [7.302, 8.551, 0.118], [3.999, 8.66, 5.328], [3.869, 0.528, 1.063], [1.036, 7.056, 1.173], [6.415, 7.865, 4.702], [5.3, 9.748, 3.187], [2.336, 9.882, 9.808]], "Si": [[4.282, 6.976, 1.583], [9.123, 6.621, 6.34], [9.097, 10.034, 2.241], [5.029, 8.415, 4.079], [1.437, 9.527, 8.592], [0.802, 8.081, 2.446]]}}, "run_times": ["melt and quench on the learned potential PET-MAD-S 1.6 (with VASP's single points, to correct its pressure), 6 runs (98 to 103 atoms): 5,792 to 7,623 s each on 4 vCPUs (AMD EPYC).", "r²SCAN+rVV10 relaxation in VASP, 6 runs (98 to 103 atoms): 143 to 897 s each on 16 vCPUs (AMD EPYC, Intel Xeon).", "r²SCAN response to a field in VASP, 4 runs (98 to 103 atoms): 638 to 2,216 s each on 16 vCPUs (AMD EPYC, Intel Xeon).", "r²SCAN+rVV10 force constants in VASP, 4 runs (98 to 103 atoms): 588 to 856 s each on 16 vCPUs (AMD EPYC).", "r²SCAN+rVV10 elastic constants in VASP, 5 runs (98 to 103 atoms): 540 to 986 s each on 16 vCPUs (AMD EPYC, Intel Xeon).", "HSE06 levels in VASP, 4 runs (98 to 103 atoms): 95 to 219 s each on 16 vCPUs (AMD EPYC).", "r²SCAN optical spectrum in VASP, 4 runs (98 to 103 atoms): 256 to 648 s each on 16 vCPUs (AMD EPYC, Intel Xeon).", "r²SCAN+rVV10 elastic constants in VASP, with no result: 823 s on 16 vCPUs (Intel Xeon)."]}